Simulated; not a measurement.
{"formula": "K6Ti2O7", "space_group": "P2_1/c", "property": "surface energy and band edges", "of": {"face": "(0 1 1)", "termination": "half a plane of K, with K at 0.38 Å, half a plane of K at 0.98 Å and O at 1.14 Å beneath it as cut"}, "method": {"name": "r²SCAN on a slab", "program": "dft"}, "notes": ["The cut isn't flat, but goes round some atoms.", "The slab is bare and stoichiometric. A learned potential (PET-OMat) chose its cut and starting positions, from which r²SCAN relaxed it, with its middle held.", "The remaining notes are on the crystal's structure and ground state.", "In a wide-gap oxide of Ti, V, Nb, Ta, Mo or W, the gap in r²SCAN is typically 0 to 15% below the measured edge of absorption, by our tests."], "caution": "Some of these results are doubtful; see the notes after them.", "structure": {"cell": {"a": 6.552, "b": 9.267, "c": 11.287, "beta": 123.36}, "sites": [["K", "4e", 0.09, 0.2047, 0.2187], ["K", "4e", 0.2948, 0.526, 0.0455], ["K", "4e", 0.4428, 0.1562, 0.067], ["Ti", "4e", 0.1914, 0.6447, 0.6337], ["O", "2a", 0, 0, 0], ["O", "4e", 0.0013, 0.1986, 0.4275], ["O", "4e", 0.2618, 0.5969, 0.8065], ["O", "4e", 0.4655, 0.6745, 0.6356]], "relaxed_in": "r²SCAN", "starting_structure": "a calculated one from the Materials Project", "slab": {"atoms": 90, "thickness_A": 19.8, "surface_cell": {"a": 6.55, "b": 13.22, "gamma": 91.5}}}, "values": {"surface_energy_J_per_m2": null, "ionisation_energy_eV": null, "electron_affinity_eV": null}, "ground_state": {"method": "r²SCAN", "program": "dft", "energy_above_hull_meV_per_atom": 3, "magnetic_order": "none"}, "notes_on_the_results": {"notes": ["More than 3.5 Å below the face, neighbouring atoms move 0.8 Å against each other as the slab relaxes, so it may no longer be a piece of this crystal. So its figures are unreliable, and none is given as a value.", "The cut breaks 23.1 K–O (2.64 to 3.56 Å) bonds per nm², besides 2.3 K–O (3.65 Å) contacts, for the two new faces together.", "The remaining notes are on the crystal's structure and ground state.", "The crystal's relaxation began in space group Pc with 30 atoms in the primitive cell, and ended within 0.03 Å of the higher symmetry of space group P2_1/c."], "on_the_method": {"known_error": "None applies, since it gives no value."}}, "run_times": {"this_property": ["The learned potential PET-OMat, first guess at the structure, which DFT may not use (30 atoms): 14 s on 4 vCPUs (AMD EPYC).", "The learned potential PET-OMat, screening and relaxations of candidate slabs, 4 runs: from 5.3 min (at most 128 atoms, 1 face) to 12 min (at most 128 atoms, 14 faces) on 16 vCPUs, summing to 30 min.", "r²SCAN relaxation in a fixed cell, 6 runs (cell with vacuum): from 38 s (90 atoms, 4 k-points, 7 steps) to 1.8 min (90 atoms, 6 k-points, 8 steps) on 16 vCPUs, summing to 7.3 min.", "r²SCAN single point, 11 runs: from 13 s (30 atoms, 32 k-points) to 1.9 min (90 atoms, 8 k-points, cell with vacuum) on 16 vCPUs, summing to 7.5 min.", "r²SCAN single point with band energies, 3 runs (90 atoms, cell with vacuum): from 2.8 min (6 k-points, bands at 12 k-points) to 7.5 min (12 k-points, bands at 17 k-points) on 16 vCPUs (Intel Xeon), summing to 13 min.", "r²SCAN single point with band energies, 2 runs (30 atoms, bands at 1 k-point): 25 s (12 k-points) and 32 s (16 k-points) on 4 vCPUs (Intel Xeon).", "HSE06 single point with band energies (30 atoms, 12 k-points, bands at 1 k-point): 56 s on 16 vCPUs (Intel Xeon).", "HSE06 single point, 2 runs (60 atoms, 4 k-points, cell with vacuum): 2.8 to 3.1 min each on 16 vCPUs (Intel Xeon).", "Together these used 17 vCPU-hours.", "These runs were for 3 cuts of its faces together."]}}